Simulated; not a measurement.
{"formula": "Co2NbAl", "space_group": "Fm-3m", "property": "magnetocrystalline anisotropy and orbital moments", "method": {"name": "r²SCAN with spin–orbit coupling, by second variation with a local stand-in for r²SCAN's exchange–correlation kernel in the spins' response", "program": "dft", "known_error": "We haven't tested its orbital moments against measurements."}, "notes": ["Orbital moments are means over a site's atoms, within atomic spheres, in second variation, and positive where parallel to the atom's spin.", "The finest k-mesh has 729 points, with 42 empty bands and a smearing of 0.1 eV.", "The remaining notes are on the crystal's structure and ground state.", "r²SCAN can give a metal moments that are too large, or that the real one lacks, and can choose the wrong order."], "values": {"anisotropy_constant_MJ_per_m3": null, "spin_magnetisation_T": 0.45, "orbital_moments_μB": {"spins along a": {"Co": 0.031, "Nb": -0.004}}}, "measured": ["Measured: saturation moment per atom 0.338 μB (L2_1).", "Measured: saturation moment per atom 0.3375 μB."], "structure": {"cell": {"a": 5.935}, "sites": [["Co", "8c", 0.25, 0.25, 0.25], ["Nb", "4a", 0, 0, 0], ["Al", "4b", 0.5, 0.5, 0.5]], "relaxed_in": "r²SCAN", "starting_structure": "a calculated one from the Materials Project"}, "ground_state": {"method": "r²SCAN", "program": "dft", "energy_above_hull_meV_per_atom": 0, "magnetic_order": "ferromagnetic"}, "notes_on_the_results": {"notes": ["Spin–orbit coupling is added to the collinear state by second variation. In r²SCAN the spin moments within atomic spheres are Co 1.20, Nb −0.10 μB.", "The crystal and its order are cubic, so to second order in the coupling no direction is favoured. The fourth-order constant that is left isn't calculated. In a metal it is usually some hundredths of a MJ/m³, but can be much more where an atom has a large orbital moment."]}, "run_times": {"this_property": ["r²SCAN single point with force-theorem magnetic anisotropy (4 atoms, 9×9×9 k-mesh, spin-polarised): 15 s on 4 vCPUs (AMD EPYC)."]}}